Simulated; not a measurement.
{"formula": "Rb2Hg(CO3)2", "space_group": "C2/m", "property": "band gap", "method": {"name": "HSE06, without phonons or spin–orbit coupling, but for the values that name the coupling", "program": "dft", "known_error": "In our tests on 150 semiconductors to which it gave 1 to 4 eV, HSE06 missed the measured gap by 0.3 eV on average, and was up to about 1 eV too narrow in ionic ones."}, "notes": ["The change that spin–orbit coupling makes to the gap is from HSE06 made self-consistent with it.", "Coordinates of k are in the reciprocal axes of the conventional cell."], "values": {"band_gap_eV": 2.58, "gap_type": "indirect", "valence_top_at": "zone-boundary point k = (1, 0, 0)", "conduction_bottom_at": "Γ", "least_direct_gap_eV": 2.63, "least_direct_gap_at": "Γ", "band_gap_with_spin_orbit_eV": 2.56, "least_direct_gap_with_spin_orbit_eV": 2.61}, "structure": {"cell": {"a": 11.205, "b": 5.174, "c": 6.758, "beta": 113.81}, "sites": [["Rb", "4i", 0.1874, 0, 0.6854], ["Hg", "2a", 0, 0, 0], ["C", "4i", 0.4922, 0, 0.223], ["O", "4i", 0.3703, 0, 0.123], ["O", "8j", 0.0596, 0.2852, 0.2792]], "relaxed_in": "r²SCAN", "starting_structure": "a calculated one from the Alexandria database"}, "ground_state": {"method": "r²SCAN", "program": "dft", "energy_above_hull_meV_per_atom": 15, "band_gap_eV": 1.43, "band_gap_with_spin_orbit_eV": 1.42, "magnetic_order": "none"}, "run_times": {"this_property": ["HSE06 single point with band energies, 2 runs (11 atoms): 11 s (30 k-points, bands at 1 k-point) and 28 s (100 k-points, bands at 2 k-points) on 16 vCPUs (Intel Xeon).", "HSE06+SOC single point with band energies (11 atoms, 30 k-points, bands at 1 k-point): 77 s on 16 vCPUs (Intel Xeon).", "Together these used 31 vCPU-minutes."]}}